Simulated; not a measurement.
{"formula": "MnWO4", "space_group": "P2/c", "property": "the elastic constants, and the bulk, shear and Young's moduli", "method": {"name": "small strains, starting from the crystal as relaxed in vdW-DF3-opt2", "program": "VASP 6.6.1", "run_in": "vdW-DF3-opt2", "as_run": ["VASP strained the relaxed crystal, in vdW-DF3-opt2."], "in_general": "The cell is strained slightly along each independent direction, its atoms are relaxed, and the elastic constants are read from the stresses, in the ground state's own method and magnetic order. The moduli are Hill's means for a dense polycrystal at 0 K. They say how a perfect crystal gives at first, and nothing of when it yields or breaks. Our DFT code, VASP or ABINIT gives the forces and stresses, and our own scripts fit the constants to them. Outside our DFT code they also relax the atoms, and they correct VASP's stress for its cutoff."}, "notes": ["VASP strained the relaxed crystal, in vdW-DF3-opt2."], "values": {"bulk_modulus_in_GPa": 134, "shear_modulus_in_GPa": 60, "Young's_modulus_in_GPa": 156}, "structure": {"cell": {"a": 4.728, "b": 5.727, "c": 4.991, "beta": 91.02}, "sites": [["Mn", "2e", 0, 0.1758, 0.25], ["W", "2f", 0.5, 0.678, 0.25], ["O", "4g", 0.2422, 0.1237, 0.5993], ["O", "4g", 0.283, 0.3936, 0.0627]], "relaxed_in": "vdW-DF3-opt2", "starting_structure": "a measured one from the Crystallography Open Database"}, "notes_on_the_results": {"notes": ["Elastic constants in GPa (atoms relaxed under strains of about 1%, x along a and y in the plane of a and b): C₁₁ = 190, C₁₂ = 89.6, C₁₃ = 103, C₂₂ = 186, C₂₃ = 95.7, C₃₃ = 270, C₄₄ = 69.5, C₅₅ = 73.3, C₆₆ = 46.0, C₁₅ = 8.8, C₂₅ = −3.9, C₃₅ = 15.4, C₄₆ = −8.5.", "A polycrystal, by Hill's mean: bulk modulus 134 GPa, shear modulus 59.8 GPa, Young's modulus 156 GPa, Poisson's ratio 0.31."]}, "run_times": {"this_calculation": ["The learned potential PET-OMat, finite-difference Hessian to precondition DFT's relaxation, 9 runs (24 atoms): 10 to 11 s each on 4 vCPUs (AMD EPYC), summing to 96 s.", "VASP, vdW-DF3-opt2 relaxation in a fixed cell for the elastic constants, 9 runs (24 atoms, 72 k-points, spin-polarised): from 12 min (3 steps) to 34 min (5 steps) on 32 vCPUs, summing to 2.9 h.", "Together these used 94 vCPU-hours."]}}